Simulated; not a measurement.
{"formula": "YbRhIn4", "space_group": "Pmma", "property": "Bader charges", "method": {"name": "r²SCAN, with Bader's analysis of the density", "program": "our DFT code", "known_error": "In our tests on over 100 crystals, our DFT code's and VASP's mean charges of an element differed by 0.01 e in the median, and by about 0.3 e at most, in perchlorates, where our DFT code's match a calculation with all the electrons."}, "notes": ["Sites are numbered by element in the order of the structure's list, and are given only where an element's atoms differ by 0.05 e or more.", "A Bader charge is not an oxidation state: in a salt it's usually smaller, and in an alloy it also counts how the atoms share the space.", "Our own script averages the atoms' charges, and gives any maximum of the density on a bond between two like atoms of a non-metal or metalloid to those atoms.", "Electrons between the atoms, as in an electride, count as an atom's unless the density has a maximum there.", "The values leave out spin–orbit coupling.", "The remaining notes are on the crystal's structure and ground state.", "r²SCAN binds trivalent Yb too weakly, by about 0.6 eV for each Yb atom beyond its usual error, and divalent YbCl₂ by 0.4, in our tests against measurement. It also puts Yb's filled 4f levels too high, which narrows the gap of a compound of divalent Yb or closes it."], "caution": "The crystal's structure or ground state is in some doubt; see the notes after the results.", "values": {"mean_charges_e": {"Yb": 1.34, "Rh": -1.09, "In": -0.06}, "charges_of_unlike_sites_e": {"In1": 0.19, "In2": -0.19, "In3": -0.13}, "mean_basin_volumes_Å3": {"Yb": 18.7, "Rh": 21.3, "In": 24.0}}, "structure": {"cell": {"a": 8.622, "b": 4.255, "c": 7.408}, "sites": [["Yb", "2e", 0.25, 0, 0.3978], ["Rh", "2e", 0.25, 0, 0.803], ["In", "2a", 0, 0, 0], ["In", "2f", 0.25, 0.5, 0.0677], ["In", "4j", 0.0638, 0.5, 0.6843]], "relaxed_in": "r²SCAN", "starting_structure": "a calculated one from the Materials Project"}, "ground_state": {"method": "r²SCAN", "program": "our DFT code", "energy_above_hull_meV_per_atom": 26, "magnetic_order": "none"}, "notes_on_the_results": {"notes": ["The remaining notes are on the crystal's structure and ground state.", "Spin–orbit coupling takes the ground state's density of states at the Fermi level from 0.40 to 1.76 per eV per atom. So large a change may come from a sharp peak, and is then unreliable."]}, "run_times": {"this_property": ["Our DFT code, r²SCAN single point with Bader charges (12 atoms, 320 k-points): 92 s on 4 vCPUs (AMD EPYC)."]}}